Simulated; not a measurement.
{"formula": "Nb5CrRu4", "space_group": "P4/mmm", "property": "optical response and colour of a metal", "method": {"name": "r²SCAN", "program": "dft", "known_error": "In our tests on 21 metals, its reflectance near 633 nm missed the measured one by 4 percentage points in the median, but by 19 to 28 in copper, TiN and AuAl₂, and in an earlier test by 38 in VN."}, "notes": ["The spectrum is that of independent particles, without local fields or spin–orbit coupling. The free electrons' damping isn't calculated, but taken as 0.1 eV. The transitions between bands are smeared by 0.1 eV, and their lifetimes, which would smooth peaks and dips, are left out.", "A reflectance is a flat surface's at normal incidence, and the colour is that of its mirror reflection in daylight. They and ε are means over polarisations. The film is free-standing and has that mean ε, and the sunlight is AM1.5G. The sphere is far smaller than the wavelength, and a value for a range is a mean over photon energy. The dip is the lowest clear local minimum from 390 to 750 nm, and its place is only rough.", "These are the figures of the magnetic order that is given, and can change much with that order. The plasma energy and colour can be far off if the moments are false.", "The lowest plasmon is taken as the first energy at which ε₁ rises through zero with an ε₂ under 2, or under 5 if that zero is sharp. The strongest peak of energy loss can lie far higher. Over 8 eV ε₁ often grazes zero, so the plasmon can be many eV wide, and another zero could have counted. Its energy hasn't been tested against measurement.", "The remaining notes are on the crystal's structure and ground state.", "r²SCAN puts the magnetic metals Cr, Fe and Co too low in energy beside many of their compounds, so one that has been made can seem unstable, most of all where that element is among its competing phases."], "caution": "The crystal's structure or ground state is in some doubt; see the notes after the results.", "values": {"unscreened_plasma_energy_of_free_electrons_eV": 4.25, "least_unscreened_plasma_energy_over_polarisations_eV": 2.97, "polarisation_of_plasmon_and_onset": "across c", "lowest_plasmon_eV": 11.05, "interband_onset_eV": null, "reflectance_percent": {"450 nm": 59, "550 nm": 60, "633 nm": 61, "650 nm": 60}, "permittivity_at_633_nm": {"ε1": 7.4, "ε2": 38}, "dip_in_reflectance": {"wavelength_nm": 500, "reflectance_percent": 57}, "interband_ε2": {"0.5 eV": 95, "0.75 eV": 63, "1 eV": 48, "1.25 eV": 37, "1.5 eV": 34, "2 eV": 38, "3 eV": 27, "5 eV": 17}, "colour_CIELAB": {"L*": 82, "a*": 2, "b*": 2, "C*": 2}, "sunlight_absorbed_by_an_opaque_piece_percent": 38, "daylight_through_a_10_nm_film_percent": 13, "width_of_hyperbolic_range_eV": 0.0, "absorption_of_a_small_sphere_in_water_um2_per_um3": {"400 to 700 nm": 8.3, "700 to 1350 nm": 3.5}, "mean_interband_ε2_from_800_to_2500_nm": 52}, "structure": {"cell": {"a": 3.097, "c": 16.285}, "sites": [["Nb", "1a", 0, 0, 0], ["Nb", "2g", 0, 0, 0.2055], ["Nb", "2g", 0, 0, 0.4081], ["Cr", "1d", 0.5, 0.5, 0.5], ["Ru", "2h", 0.5, 0.5, 0.1137], ["Ru", "2h", 0.5, 0.5, 0.3056]], "relaxed_in": "r²SCAN", "starting_structure": "a calculated one from the Alexandria database"}, "ground_state": {"method": "r²SCAN", "program": "dft", "energy_above_hull_meV_per_atom": 66, "magnetic_order": "ferromagnetic", "kind_of_order_is_decided_in_this_method": false}, "notes_on_the_results": {"notes": ["The free electrons' plasma energy is 4.25 eV (4.8 across c and 3.0 along c). The plasmon is given for light polarised across c, where the crystal conducts best. That polarisation's ε₁ first rises through zero at 1.21 eV, but with an ε₂ of 39 that is too damped to count as a plasmon. The lowest zero that is sharp, or has little loss, is the plasmon at 11.05 eV.", "For light polarised across c, the ε₂ of the transitions between bands is already over 1 at 0.3 eV, the lowest energy that is looked at, so no onset is given. A clear window, in which it stays under 1 just above the plasmon, is looked for only where the plasmon lies under 5 eV.", "The absorption of a small sphere of it in water has no strong, clear peak between 0.5 and 5 eV, but rises to 28 μm² per μm³ by 5 eV. The sphere's plasmon needs ε₁ near −3.5 and a small ε₂.", "From 2.83 eV to 3.50 eV, ε₁ is negative for one polarisation and positive for another, and that is the widest of several such stretches. But to count as hyperbolic it has to be larger in size than ε₂ in both, and no such range is 0.05 eV wide. Within that stretch it comes nearest at 3.20 eV, where ε is −1.5 + 25i across c and 3.5 + 26i along c.", "The remaining notes are on the crystal's structure and ground state.", "The magnetic order is undecided, since the lowest states are too close to rank with confidence. DFT often gives a metal weak moments that the real one lacks, so this one's may not be real."]}, "run_times": {"this_property": ["r²SCAN single point with independent-particle optics (10 atoms, 576 k-points, 288-point k-mesh for the optics, 172 bands, k·p interpolation between the k-points, spin-polarised): 74 s on 16 vCPUs (AMD EPYC)."]}}